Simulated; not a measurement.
{"formula": "Li2In2SiS6", "space_group": "Cc", "property": "relaxed structure and ground state", "method": {"name": "MS2", "program": "VASP 6.6.1", "in_general": "The crystal is relaxed with density functional theory in VASP, a plane-wave PAW code, using MS2, a meta-GGA functional, with spin. DFT starts from a learned potential's guess (PET-MAD or PET-OMat) where that lies near the starting structure, and from the starting structure too where the guess goes far. A few collinear magnetic orders are tried wherever a moment survives, and the relaxation keeps the starting symmetry unless such an order lowers it. All this is at 0 K, for perfectly ordered crystals, without zero-point energy, spin–orbit coupling, a Hubbard U or long-range dispersion forces. VASP gives the energies, forces and stresses, and our own optimiser moves the atoms and the cell, with the stress corrected for the finite cutoff. In our tests, runs on one structure settled in states up to 0.17 eV per atom apart, and volumes were up to 8% too small."}, "values": {"volume_Å3_per_atom": 22.14, "density_g_per_cm3": 3.16, "formation_energy_eV_per_atom": -0.938, "band_gap_eV": 2.59, "least_direct_gap_eV": 2.59, "magnetic_order": "none"}, "structure": {"cell": {"a": 12.142, "b": 7.051, "c": 12.101, "beta": 109.94}, "sites": [["Li", "4a", 0, 0.1027, 0], ["Li", "4a", 0.2077, 0.2921, 0.6615], ["In", "4a", 0.0203, 0.4012, 0.3096], ["In", "4a", 0.3443, 0.069, 0.0056], ["Si", "4a", 0.2727, 0.2312, 0.2485], ["S", "4a", 0.0162, 0.2526, 0.4934], ["S", "4a", 0.199, 0.2547, 0.0638], ["S", "4a", 0.206, 0.0162, 0.8002], ["S", "4a", 0.2245, 0.4767, 0.3224], ["S", "4a", 0.3939, 0.232, 0.6189], ["S", "4a", 0.4571, 0.2429, 0.305]], "relaxed_in": "MS2", "starting_structure": "a measured one from the Crystallography Open Database", "before_relaxation": {"space_group": "Cc", "cell": {"a": 12.074, "b": 7.022, "c": 12.08, "beta": 110.06}, "sites": [["Li", "4a", 0, 0.0979, 0], ["Li", "4a", 0.2106, 0.3069, 0.6538], ["In", "4a", 0.0235, 0.402, 0.3089], ["In", "4a", 0.3443, 0.0703, 0.0039], ["Si", "4a", 0.2761, 0.2326, 0.2491], ["S", "4a", 0.0171, 0.2553, 0.4912], ["S", "4a", 0.2023, 0.2611, 0.0637], ["S", "4a", 0.2066, 0.0141, 0.7994], ["S", "4a", 0.2287, 0.4776, 0.3252], ["S", "4a", 0.397, 0.2287, 0.6183], ["S", "4a", 0.4616, 0.2431, 0.3035]]}}, "measured": ["Measured at an unlisted temperature: a = 12.074 Å, b = 7.022 Å, c = 12.080 Å and β = 110.06° (Yin et al., Inorganic Chemistry, 2012; COD 4329223). The relaxed volume is 1.2% larger. In the measured cell, the relaxed fractional coordinates put every atom within 0.14 Å of its measured place."], "notes_on_the_results": {"notes": ["Relaxed Li₂In₂SiS₆: space group Cc, 22 atoms in the primitive cell, 22.14 Å³ per atom, 3.16 g/cm³", "Neighbours: Li1 and Li2 have 4 S at 2.49 to 2.57 Å [LiS₄, with angles of 88 to 123°]. In1 and In2 have 4 S at 2.47 to 2.52 Å [InS₄ tetrahedron, angles 93 to 119°]. Si has 4 S (3 at 2.11 and 1 at 2.12 Å) [SiS₄ tetrahedron, angles 104 to 114°]. S1 and S5 have 2 In at 2.47 to 2.49 Å and 2 Li at 2.52 to 2.53 Å. S2, S3, S4 and S6 have 1 Si at 2.11 to 2.12 Å, 1 In at 2.48 to 2.52 Å and 1 Li at 2.49 to 2.57 Å. The shortest In–Si distance is 3.53 Å, Li–Si 3.53 Å, In–In 3.70 Å, Li–In 3.81 Å and Li–Li 3.82 Å.", "DFT ends in this structure both from the starting structure and from a learned potential's guess.", "Formation energy: −0.938 eV per atom, from bcc Li (space group Im-3m), tetragonal In (space group I4/mmm), Si (space group Fd-3m) and orthorhombic S₈ (space group Fddd).", "Magnetism: no moments survive from a start with parallel spins.", "Band gap (MS2): 2.59 eV, direct, at Γ."]}, "run_times": {"this_calculation": ["The learned potential PET-MAD, first guess at the structure, which DFT may not use (22 atoms): 13 s on 4 vCPUs (AMD EPYC).", "VASP, MS2 single point, 2 runs (22 atoms): 6.3 min (50 k-points) and 7.2 min (15 k-points, spin-polarised, light settings) on 16 vCPUs (AMD EPYC).", "VASP, MS2 single point (22 atoms, 15 k-points, spin-polarised, light settings): 12 min on 4 vCPUs (AMD EPYC).", "The learned potential PET-OMat, finite-difference Hessian to precondition DFT's relaxation, 2 runs (22 atoms): 12 to 14 s each on 4 vCPUs (AMD EPYC).", "VASP, MS2 relaxation, 2 runs (22 atoms): 7.9 min (15 k-points, 3 steps) and 20 min (9 k-points, 5 steps) on 16 vCPUs.", "VASP, MS2 single point with band energies (22 atoms, 24 k-points, bands at 59 k-points): 16 min on 16 vCPUs (AMD EPYC).", "Together these used 16 vCPU-hours."]}}